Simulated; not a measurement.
{"material": "amorphous Zn₄₁In₂₈Sn₂₄W₇ oxide", "family": "amorphous oxide semiconductors", "design": {"base": "Zn", "second": "In", "second_percent": 28, "third": "Sn", "third_percent": 24, "fourth": "W", "fourth_percent": 7}, "nominal_atomic_percent": {"In": 11.11, "O": 60.32, "Sn": 9.52, "W": 2.78, "Zn": 16.27}, "method": "The learned potential PET-MAD-S 1.6 cooled 6 melts of about 99 atoms (starting temperature 3100 to 3600 K) at 73 to 200 K/ps, with its pressure corrected to DFT's, to 45% of their starting temperature, and then to 300 K in a few ps. r²SCAN+rVV10 then relaxed each glass's atoms and volume at 0 K. Springs kept the hot anions from pairing. So fast a quench leaves more disorder than a real glass has, and the composition may really crystallise or unmix. VASP then calculated the cells in r²SCAN+rVV10 at one k-point, without spin. A cell counts as relaxed if no force is over 0.15 eV/Å. A learned potential proposes how the ions follow a strain or a field, and directions in which it slides are pinned. That can leave one cell's modulus a fifth too high. The moduli are Voigt's averages, an upper bound. Neighbours are counted within 1.32 times the cation's usual distance to its three nearest anions, and their means are over the cations. The mean bond length averages each kind of bond's median. The formation energy is from the elements' crystals and molecules, whose runs had their own cutoff and k-meshes, with no correction. The electrons' responses are plain r²SCAN's. ε∞ is from our DFT code, by perturbation theory on a 3×3×3 mesh, with the cells as VASP had relaxed them. The ions' part of κ is VASP's, with Born charges from a finite field at one k-point. The spectrum is VASP's, of independent electrons on a 3×3×3 mesh, with the empty bands raised by HSE06's shift. Tauc's line is fitted where α is 30,000 to 200,000 per cm, and no gap is given where it ends well below the cells' lowest transitions. The index is at 633 nm, from our DFT code's ε∞, with that spectrum's dispersion.", "check_against_measurements": {"summary": "Against measurements on dense films and bulk glasses of oxides and oxynitrides, this method's mean error, and its root-mean-square error in a change, were: density 1% low and 5% (45 cases); Young's modulus 18% low and 21% (29 cases); index 1% high and 3% (34 cases); dielectric constant κ 3% low and 37% (76 cases); Tauc gap 13% low and 23% (31 cases, and 1 with no value). Over amorphous materials of all sorts, they were 1% high and 2% for 50 bond lengths, and 1% high and 13% for 53 coordination numbers. No formation energy or thermal conductivity was compared. Those cases had ε∞ from VASP's finite field at one k-point, so the index and κ with our DFT code's ε∞ haven't been compared with measurements.", "properties": {"density": {"bar": "met", "least_change_taken_as_resolved": "12%"}, "Young's modulus": {"bar": "missed, with an error in a change of 21% (23% among films), against a bar of 11% and 64% for predicting no change", "least_change_taken_as_resolved": "26%"}, "refractive index": {"bar": "missed, with an error in a change of 4.1% among films, against a bar of 3.5% and 19% for predicting no change", "least_change_taken_as_resolved": "7%"}, "dielectric constant κ": {"bar": "missed, with an error in a change of 37% (45% among films), against a bar of 15% and 90% for predicting no change", "least_change_taken_as_resolved": "57%"}, "mean bond length": {"bar": "missed, with an error in a change of 2.7% among films, against a bar of 2% and 22% for predicting no change", "least_change_taken_as_resolved": "4%"}, "mean coordination number": {"bar": "missed, with an error in a change of 13% (15% among films), against a bar of 10% and 69% for predicting no change", "least_change_taken_as_resolved": "17%"}}}, "density_g_per_cm3": {"mean": 6.402, "standard_error": 0.065, "cells": 6}, "youngs_modulus_gpa": {"mean": 87.601, "standard_error": 4.683, "cells": 6}, "refractive_index": {"mean": 2.128, "standard_error": 0.007, "cells": 4}, "static_dielectric_constant": {"mean": 17.388, "standard_error": 0.346, "cells": 4}, "tauc_gap_ev": {"mean": 2.588, "standard_error": 0.081, "cells": 4}, "mean_coordination": {"mean": 5.119, "standard_error": 0.061, "cells": 6}, "mean_bond_length_angstrom": {"mean": 2.052, "standard_error": 0.005, "cells": 6}, "formation_energy_ev_per_atom": {"mean": -1.747, "standard_error": 0.004, "cells": 6}, "reuss_lower_bound_on_youngs_modulus_gpa": 68.903, "neighbours": {"In": {"O": {"number": 5.606, "median_distance_angstrom": 2.157}}, "O": {"In": {"number": 1.034, "median_distance_angstrom": 2.157}, "Sn": {"number": 0.888, "median_distance_angstrom": 2.053}, "W": {"number": 0.249, "median_distance_angstrom": 1.86}, "Zn": {"number": 1.19, "median_distance_angstrom": 2.0}}, "Sn": {"O": {"number": 5.679, "median_distance_angstrom": 2.053}}, "W": {"O": {"number": 5.235, "median_distance_angstrom": 1.86}}, "Zn": {"O": {"number": 4.438, "median_distance_angstrom": 2.0}}}, "spectrum": {"note": "Near and below the gap it includes the defect states that so fast a quench leaves.", "photon_energy_ev": [1.6, 2.1, 2.6, 3.1, 3.6, 4.1, 4.6, 5.1, 5.6], "epsilon_2": [0.0, 0.001, 0.061, 0.213, 0.556, 0.986, 1.346, 1.868, 2.264]}, "notes_on_the_results": {"remarks": ["1 of the 6 melts showed Bragg peaks at first, and ended amorphous only when cooled again, faster.", "HSE06's highest filled and lowest empty levels at Γ, which may be a defect's, lie 2.51, 2.23, 2.48, 2.52 eV apart in the cells. It puts the six levels on each side of the gap 1.16 eV further apart, on average, than r²SCAN does.", "Tauc's line is fitted to the cells' mean r²SCAN spectrum of independent electrons, raised by that much, where α is 30,000 to 200,000 cm⁻¹. α first reaches 10,000 cm⁻¹ at 2.90 eV and 100,000 cm⁻¹ at 4.25 eV.", "The cells' own indices are 2.123, 2.117, 2.124, 2.149, and those cells' mean density is 6.449 g/cm³."]}, "run_times": ["r²SCAN response to a field in our DFT code, 4 runs (96 to 101 atoms): 27 to 32 s each on one H100."]}